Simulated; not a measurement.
{"material": "amorphous SiO₂/largely crystalline HfO₂ with an oxide layer of 50% Ce and 50% Te", "family": "dipole layers between amorphous silica and largely crystalline hafnia", "design": {"dopant": "Ce", "codopant": "Te", "share": 50}, "added_cations_1e14_per_cm2": {"Ce": 3.63, "Te": 3.63}, "method": "Learned potentials made this structure. NEP89 quenched the two films, and PET-MAD relaxed them, and then, with every mass set to 25 u, melted the middle of the stack at 5000 K, held it at 3200 K for 4.5 ps, cooled it to 1400 K in 9 ps and then to 100 K, and relaxed it. r²SCAN at 500 eV (PAW, Γ point, dipole correction) then relaxed it for up to 12 steps, towards 0.12 eV/Å. Atoms tagged 0 stayed where the potentials put them, and those tagged 2 moved as one body. The undoped stacks' and crystalline oxides' values were calculated beforehand in the DFT code, with the same PAW files. A threshold shift is the vacuum step of a blank, which is the same stack with a layer of HfO₂, less this stack's.", "check_against_measurements": "This method missed its check: for six elements, differences between mean shifts were 0.32 V off, where 0.25 was allowed and predicting no change gives 0.44. That supports a large change's direction, and not its size. The other quantities are unchecked. No measured shift was compared for Ce. No measured shift was compared for Te.", "limits": "There is no silicon channel, gate metal or fixed charge, and the layer was put at the interface by hand. The potentials have no explicit long-range electrostatics. PET-MAD's energies favour large dipoles more than r²SCAN's do, so it probably exaggerates differences between layers. The slab's free faces can set its gap. The melt's height is fixed by an assumed volume for each oxide, which the added thickness mostly repeats.", "note": "This is one small glass. Its step scatters from glass to glass by 0.6 to 1.2 V, depending on the layer, so only the mean of many is a prediction. A state's shares are as the DFT code divides it among the atoms, and another division would give other shares.", "zero_of_the_shifts": "The blank only adds HfO₂ to HfO₂, which should shift nothing, yet its vacuum step lies 0.26 ± 0.05 V from that of the stack with no layer, for an unknown cause. So the zero of these shifts is unsure by about that much, and those from the blank were mostly more negative than the measured ones.", "threshold_shift_of_all_cells_V": {"mean": -0.607, "standard_error": 0.07, "cells": 121, "mean_from_the_stack_with_no_layer": -0.352}, "r2SCAN": {"vacuum_step_hafnia_less_silica_eV": -0.733, "slab_gap_eV": 0.975, "highest_filled_state_shares": {"Si": 0.0, "O": 0.95, "Hf": 0.04, "Ce": 0.0, "Te": 0.0}, "lowest_empty_state_shares": {"Si": 0.0, "O": 0.04, "Hf": 0.0, "Ce": 0.96, "Te": 0.0}, "threshold_shift_V": -1.572, "largest_force_left_eV_per_angstrom": 0.094, "dopants": {"Ce": {"effective_coordination_number": 4.16, "oxygen_bond_angstrom": 2.182, "share_of_its_oxygens_on_Si": 0.45, "share_of_its_oxygens_on_Hf": 0.65}, "Te": {"effective_coordination_number": 3.42, "oxygen_bond_angstrom": 1.932, "share_of_its_oxygens_on_Si": 0.43, "share_of_its_oxygens_on_Hf": 0.36}}, "Si_O_Si_bridges": 40, "oxygens_on_one_Si": 16, "O_O_bonds": 0}, "structure_from_the_learned_potentials": {"cell_angstrom": [10.5, 10.5, 30.0], "elements": "Si O Si Si Si O O Si O O Si O O O O O Si O Si O O O O Si O Si Si O O O O Si O O O Si Si Si O O O Si Si Si Si O Si O O O O O O Si O O Si O O O O O O O O O Si O O Si O O Hf Hf O O O O Hf O Hf O O O O O O O Hf O O O O Hf Hf O O O Hf Hf O O Hf Hf O O O Hf O O O O O O O Hf Hf O Hf O O O O O O O O Hf O Hf O Hf Hf O O Hf O Hf O Hf O Hf Hf O O Ce O O O O O Te O O O Ce Te O Te Te Ce O O O O O Ce O", "tags": "000101000001100001110101011000110100001110110110101011000011010011101011212221211122111211212222122122212211221122212211112211121211211221221111111111111111111111111111", "positions_angstrom": [[4.517, 4.554, 6.312], [3.075, 4.313, 7.006], [4.161, 9.939, 6.33], [5.858, 5.77, 14.137], [8.043, 7.101, 6.395], [3.861, 0.628, 10.407], [4.951, 3.144, 5.656], [3.866, 0.668, 8.81], [1.1, 3.578, 8.673], [8.564, 9.489, 8.761], [5.426, 1.963, 6.673], [0.185, 0.076, 10.368], [6.31, 1.23, 11.255], [9.339, 2.092, 8.401], [1.422, 2.11, 6.565], [8.844, 5.83, 5.799], [1.598, 0.598, 7.146], [3.438, 5.377, 10.997], [5.142, 1.296, 14.891], [7.109, 7.832, 11.134], [9.036, 8.365, 6.457], [5.089, 2.062, 13.46], [6.899, 2.22, 7.239], [8.223, 3.828, 13.94], [2.257, 0.732, 8.624], [6.015, 2.474, 12.171], [9.38, 9.635, 10.229], [7.51, 6.721, 7.893], [4.508, 1.939, 8.027], [8.569, 0.456, 6.504], [8.673, 5.752, 11.231], [8.567, 7.34, 11.548], [5.689, 4.797, 7.419], [2.069, 10.442, 18.608], [2.621, 10.382, 6.11], [6.006, 6.187, 8.192], [9.541, 4.578, 6.514], [8.461, 1.982, 7.02], [5.348, 3.613, 11.221], [5.689, 5.889, 9.768], [9.726, 8.113, 10.696], [9.264, 9.726, 7.294], [3.908, 3.84, 15.914], [9.832, 4.724, 11.633], [1.624, 3.633, 7.12], [2.112, 3.166, 11.759], [9.5, 8.348, 14.372], [5.227, 0.574, 5.858], [6.26, 9.552, 13.096], [0.638, 4.596, 6.255], [0.781, 5.398, 11.422], [5.017, 7.252, 7.471], [8.818, 7.551, 13.14], [5.052, 5.202, 11.107], [9.304, 4.631, 8.148], [4.519, 5.859, 5.322], [5.155, 7.275, 5.844], [0.322, 10.137, 7.338], [7.372, 3.081, 12.806], [8.808, 2.639, 18.9], [6.736, 7.377, 5.46], [9.618, 4.258, 13.175], [4.384, 8.617, 5.423], [4.37, 9.854, 7.969], [2.45, 6.497, 15.846], [9.76, 3.448, 10.611], [2.221, 4.789, 11.897], [8.979, 3.137, 5.998], [8.286, 10.225, 11.273], [10.008, 3.449, 9.033], [4.825, 4.837, 15.017], [4.546, 2.364, 15.96], [3.711, 2.955, 23.158], [2.078, 6.633, 20.507], [8.954, 1.544, 22.673], [3.713, 1.582, 24.632], [1.964, 4.073, 22.856], [3.614, 0.193, 20.684], [0.212, 2.958, 23.154], [7.225, 2.685, 21.039], [5.478, 1.262, 20.49], [2.739, 7.375, 18.783], [5.46, 1.544, 22.672], [3.709, 6.842, 24.603], [2.146, 2.512, 18.908], [5.373, 10.404, 18.897], [7.338, 0.179, 20.423], [1.966, 9.329, 22.844], [5.469, 6.58, 20.592], [3.711, 4.458, 17.377], [7.212, 4.403, 24.677], [1.692, 4.893, 19.57], [3.708, 4.4, 24.678], [0.215, 8.213, 23.124], [5.46, 5.551, 24.242], [8.96, 4.07, 22.862], [8.625, 7.72, 18.791], [3.717, 9.639, 24.662], [8.964, 0.288, 24.25], [7.089, 9.163, 18.906], [5.459, 4.07, 22.866], [0.214, 4.403, 24.671], [7.214, 8.209, 23.129], [3.715, 4.017, 19.462], [0.211, 6.842, 24.596], [5.457, 6.798, 22.65], [3.693, 2.697, 21.038], [8.867, 6.754, 20.541], [5.469, 9.327, 22.847], [1.964, 6.802, 22.646], [0.128, 0.238, 20.538], [0.314, 1.922, 17.331], [7.209, 1.585, 24.634], [0.216, 9.64, 24.662], [0.213, 1.584, 24.623], [8.987, 1.366, 20.535], [3.716, 8.21, 23.126], [7.209, 6.843, 24.605], [7.141, 3.999, 19.329], [0.24, 7.49, 20.929], [7.439, 4.777, 17.446], [0.135, 4.82, 17.052], [8.956, 6.799, 22.647], [7.218, 9.64, 24.668], [5.375, 5.263, 19.039], [3.757, 5.448, 20.922], [0.226, 2.778, 20.896], [1.963, 5.551, 24.235], [5.401, 7.871, 19.042], [7.209, 2.956, 23.159], [2.221, 0.259, 13.114], [6.355, 9.207, 15.114], [8.961, 5.55, 24.237], [0.401, 8.974, 13.816], [7.191, 8.011, 20.945], [5.466, 0.288, 24.251], [1.967, 1.546, 22.671], [0.202, 3.723, 18.769], [8.964, 9.328, 22.845], [1.967, 0.288, 24.248], [3.7, 8.033, 21.014], [1.842, 1.242, 20.579], [3.726, 9.213, 19.206], [8.64, 2.89, 15.176], [6.6, 0.808, 15.462], [8.78, 1.086, 16.351], [3.906, 8.794, 17.053], [5.688, 7.228, 14.816], [8.384, 0.009, 17.94], [8.47, 9.489, 14.933], [2.437, 5.359, 13.4], [2.081, 1.236, 17.211], [9.342, 5.172, 19.361], [9.825, 7.263, 15.527], [4.394, 10.353, 14.943], [8.802, 6.202, 17.128], [6.414, 9.74, 11.25], [1.233, 10.488, 15.811], [2.168, 9.474, 14.471], [1.318, 5.258, 15.056], [4.348, 6.891, 17.104], [5.464, 2.743, 19.129], [5.552, 5.806, 12.546], [6.773, 8.463, 16.927], [7.206, 5.446, 20.757], [7.37, 5.16, 14.413], [1.866, 1.148, 11.174], [2.363, 3.638, 15.373]]}, "structure_after_r2SCAN": {"cell_angstrom": [10.5, 10.5, 30.0], "elements": "Si O Si Si Si O O Si O O Si O O O O O Si O Si O O O O Si O Si Si O O O O Si O O O Si Si Si O O O Si Si Si Si O Si O O O O O O Si O O Si O O O O O O O O O Si O O Si O O Hf Hf O O O O Hf O Hf O O O O O O O Hf O O O O Hf Hf O O O Hf Hf O O Hf Hf O O O Hf O O O O O O O Hf Hf O Hf O O O O O O O O Hf O Hf O Hf Hf O O Hf O Hf O Hf O Hf Hf O O Ce O O O O O Te O O O Ce Te O Te Te Ce O O O O O Ce O", "tags": "000101000001100001110101011000110100001110110110101011000011010011101011212221211122111211212222122122212211221122212211112211121211211221221111111111111111111111111111", "positions_angstrom": [[4.517, 4.554, 6.312], [3.075, 4.313, 7.006], [4.161, 9.939, 6.33], [5.866, 5.898, 14.068], [8.043, 7.101, 6.395], [3.862, 0.67, 10.409], [4.951, 3.144, 5.656], [3.866, 0.668, 8.81], [1.1, 3.578, 8.673], [8.564, 9.489, 8.761], [5.426, 1.963, 6.673], [0.205, 0.138, 10.326], [6.367, 1.341, 11.132], [9.339, 2.092, 8.401], [1.422, 2.11, 6.565], [8.844, 5.83, 5.799], [1.598, 0.598, 7.146], [3.427, 5.458, 10.915], [5.166, 1.43, 14.791], [7.126, 7.935, 11.016], [9.036, 8.365, 6.457], [5.077, 2.151, 13.34], [6.899, 2.22, 7.239], [8.229, 3.938, 13.874], [2.257, 0.732, 8.624], [6.046, 2.554, 12.088], [9.405, 9.687, 10.209], [7.51, 6.721, 7.893], [4.508, 1.939, 8.027], [8.569, 0.456, 6.504], [8.651, 5.813, 11.129], [8.557, 7.401, 11.464], [5.689, 4.797, 7.419], [2.024, 10.575, 18.489], [2.621, 10.382, 6.11], [6.006, 6.187, 8.192], [9.541, 4.578, 6.514], [8.461, 1.982, 7.02], [5.357, 3.705, 11.178], [5.701, 5.951, 9.758], [9.76, 8.169, 10.665], [9.264, 9.726, 7.294], [3.905, 3.964, 15.804], [9.819, 4.804, 11.556], [1.624, 3.633, 7.12], [2.099, 3.271, 11.728], [9.496, 8.446, 14.25], [5.227, 0.574, 5.858], [6.22, 9.652, 12.946], [0.638, 4.596, 6.255], [0.763, 5.471, 11.292], [5.017, 7.252, 7.471], [8.797, 7.611, 13.055], [5.036, 5.282, 11.076], [9.304, 4.631, 8.148], [4.519, 5.859, 5.322], [5.155, 7.275, 5.844], [0.322, 10.137, 7.338], [7.397, 3.143, 12.76], [8.783, 2.83, 18.78], [6.736, 7.377, 5.46], [9.619, 4.379, 13.106], [4.384, 8.617, 5.423], [4.37, 9.854, 7.969], [2.415, 6.614, 15.729], [9.754, 3.47, 10.607], [2.201, 4.9, 11.817], [8.979, 3.137, 5.998], [8.322, 10.299, 11.248], [10.008, 3.449, 9.033], [4.816, 4.981, 14.927], [4.582, 2.506, 15.855], [3.69, 3.132, 23.027], [2.06, 6.787, 20.392], [8.933, 1.722, 22.542], [3.692, 1.76, 24.502], [1.943, 4.25, 22.725], [3.58, 0.348, 20.56], [0.191, 3.136, 23.022], [7.202, 2.864, 20.907], [5.44, 1.436, 20.373], [2.725, 7.512, 18.66], [5.439, 1.722, 22.541], [3.688, 7.02, 24.472], [2.141, 2.64, 18.767], [5.34, 10.576, 18.786], [7.304, 0.358, 20.313], [1.945, 9.507, 22.713], [5.451, 6.752, 20.466], [3.684, 4.592, 17.256], [7.191, 4.581, 24.546], [1.689, 5.042, 19.454], [3.687, 4.578, 24.547], [0.194, 8.39, 22.993], [5.439, 5.728, 24.111], [8.939, 4.247, 22.73], [8.57, 7.87, 18.649], [3.696, 9.816, 24.531], [8.944, 0.466, 24.119], [7.063, 9.341, 18.803], [5.438, 4.248, 22.735], [0.193, 4.581, 24.54], [7.193, 8.387, 22.998], [3.69, 4.183, 19.354], [0.19, 7.02, 24.465], [5.436, 6.975, 22.519], [3.676, 2.854, 20.904], [8.852, 6.934, 20.412], [5.448, 9.505, 22.716], [1.943, 6.98, 22.515], [0.093, 0.409, 20.432], [0.288, 2.042, 17.229], [7.188, 1.762, 24.503], [0.195, 9.818, 24.531], [0.193, 1.761, 24.492], [8.948, 1.537, 20.409], [3.695, 8.388, 22.995], [7.188, 7.021, 24.474], [7.099, 4.162, 19.199], [0.226, 7.658, 20.793], [7.423, 4.992, 17.341], [0.163, 4.931, 16.933], [8.935, 6.977, 22.516], [7.197, 9.817, 24.537], [5.334, 5.427, 18.92], [3.74, 5.612, 20.81], [0.21, 2.947, 20.745], [1.942, 5.728, 24.104], [5.38, 8.041, 18.903], [7.188, 3.134, 23.028], [2.193, 0.382, 13.071], [6.342, 9.349, 14.985], [8.94, 5.728, 24.106], [0.387, 9.088, 13.661], [7.166, 8.19, 20.809], [5.446, 0.466, 24.12], [1.946, 1.724, 22.54], [0.194, 3.857, 18.688], [8.943, 9.505, 22.714], [1.946, 0.466, 24.117], [3.677, 8.199, 20.875], [1.812, 1.386, 20.472], [3.706, 9.375, 19.078], [8.672, 3.065, 15.146], [6.66, 0.975, 15.289], [8.796, 1.194, 16.242], [3.84, 8.94, 16.925], [5.734, 7.351, 14.76], [8.416, 0.206, 17.894], [8.479, 9.592, 14.806], [2.395, 5.506, 13.3], [2.048, 1.37, 17.113], [9.391, 5.363, 19.241], [9.876, 7.388, 15.408], [4.438, 10.482, 14.864], [8.89, 6.336, 17.046], [6.454, 9.846, 11.128], [1.17, 10.581, 15.724], [2.102, 9.573, 14.407], [1.297, 5.361, 14.965], [4.296, 7.025, 17.006], [5.446, 2.903, 18.998], [5.525, 5.934, 12.488], [6.729, 8.777, 16.822], [7.198, 5.624, 20.601], [7.369, 5.271, 14.311], [1.868, 1.251, 11.142], [2.374, 3.753, 15.233]]}, "run_times": ["melt and quench of 2 cells with the learned potential PET-MAD, 64 runs (168 atoms): 3,313 to 7,117 s each on 4 vCPUs (AMD EPYC).", "r²SCAN relaxation, 127 runs (168 atoms): 425 to 18,325 s each on 16 vCPUs (AMD EPYC, Intel Xeon).", "HSE06 single point, 4 runs (168 atoms): 764 to 3,109 s each on 16 vCPUs (AMD EPYC, Intel Xeon)."]}